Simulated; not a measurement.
{"formula": "C", "space_group": "Fd-3m", "property": "the elastic constants, and the bulk, shear and Young's moduli", "method": {"name": "small strains, starting from the crystal as relaxed in PBEsol", "program": "our DFT code", "run_in": "PBEsol", "as_run": ["Our DFT code strained the relaxed crystal, in PBEsol."], "in_general": "The cell is strained slightly along each independent direction, its atoms are relaxed, and the elastic constants are read from the stresses, in the ground state's own method and magnetic order. The moduli are Hill's means for a dense polycrystal at 0 K. They say how a perfect crystal gives at first, and nothing of when it yields or breaks. Our DFT code, VASP or ABINIT gives the forces and stresses, and our own scripts fit the constants to them. Outside our DFT code they also relax the atoms, and they correct VASP's stress for its cutoff."}, "notes": ["Our DFT code strained the relaxed crystal, in PBEsol."], "structure": {"origin_choice": 2, "cell": {"a": 3.554}, "sites": [["C", "8a", 0.125, 0.125, 0.125]], "relaxed_in": "PBEsol", "starting_structure": "a measured one from the Crystallography Open Database"}, "values": {"bulk_modulus_in_GPa": 451, "shear_modulus_in_GPa": 527, "Young's_modulus_in_GPa": 1138}, "notes_on_the_results": {"notes": ["Elastic constants in GPa (atoms relaxed under strains of about 1%): C₁₁ = 1071, C₁₂ = 140, C₄₄ = 574.", "A polycrystal, by Hill's mean: bulk modulus 451 GPa, shear modulus 527 GPa, Young's modulus 1138 GPa, Poisson's ratio 0.08."]}, "run_times": {"this_calculation": ["Our DFT code, PBEsol relaxation in a fixed cell for the elastic constants, 2 runs (2 atoms, 12×12×12 k-mesh, 3 steps): 1 s each on 4 vCPUs (Intel Xeon)."]}}